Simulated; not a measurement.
{"formula": "InCl4", "space_group": "C2/m", "property": "effective masses", "method": {"name": "r²SCAN+rVV10 without spin–orbit coupling or phonons, as the bare bands' conductivity masses, averaged over each edge's carriers at 300 K", "program": "The DFT code and BoltzTraP2 26.3.1", "known_error": "We have no test on bands as narrow as its holes', whose masses depend strongly on the functional, and whose real carriers often hop as small polarons, while in our tests the electrons' masses of 12 semiconductors were 8% off HSE06's."}, "notes": ["The layers lie in the ab plane.", "A carrier's mass is the harmonic mean over directions.", "The distance to the next band is the least at one k-point, among the states within 0.1 eV of the edge.", "Values are capped at 50 mₑ. A heavier mass is only rough, and the interpolation's noise can make it far too light.", "Coordinates of k are in the reciprocal axes of the conventional cell.", "The remaining notes are on the crystal's structure and ground state.", "The gap of a halide in r²SCAN+rVV10 is typically 25 to 35% too narrow, by our tests."], "values": {"electron_mass_mₑ": 2.2, "electron_masses_by_direction_mₑ": {"at 7° from a": 0.84, "at 7° from the normal to the ab plane": 5.5, "along b": "over 50"}, "electron_mass_within_layers_mₑ": 1.7, "electron_density_of_states_mass_mₑ": 5.4, "effective_density_of_conduction_states_at_300_K_per_cm3": 3.2e+20, "conduction_bottom_at": "near k = (0.49, 0, −0.04)", "distance_to_the_next_conduction_band_eV": 0.79, "hole_mass_mₑ": 16, "hole_masses_by_direction_mₑ": {"at 2° from [10−1]": 6.1, "at 16° from [101]": 50, "along b": "over 50"}, "hole_mass_within_layers_mₑ": 19, "hole_density_of_states_mass_mₑ": 15, "effective_density_of_valence_states_at_300_K_per_cm3": 1.5e+21, "valence_top_at": "near k = (0.31, 0, −0.25)", "distance_to_the_next_valence_band_eV": 0.01}, "structure": {"cell": {"a": 6.423, "b": 11.093, "c": 8.85, "beta": 101.52}, "sites": [["In", "4g", 0, 0.1674, 0], ["Cl", "4i", 0.1036, 0, 0.835], ["Cl", "4i", 0.349, 0, 0.5114], ["Cl", "8j", 0.1318, 0.3229, 0.8326]], "relaxed_in": "r²SCAN+rVV10", "starting_structure": "a calculated one from the Open Quantum Materials Database"}, "ground_state": {"method": "r²SCAN+rVV10", "program": "dft", "energy_above_hull_meV_per_atom": 36, "magnetic_order": "none"}, "notes_on_the_results": {"notes": ["Electrons, whose edge lies at a point near k = (0.49, 0, −0.04): 0.84 mₑ at 7° from a, 5.50 at 7° from the normal to the ab plane and 220 along b, with a harmonic mean of 2.17. Within the layers the mass runs from 0.85 mₑ along a to 220 along b, with a harmonic mean of 1.69, or 1.66 with the heavier counted as 50. Their density-of-states mass, with all bands and valleys, is 5.43 mₑ. At the edge's own wavevector, the next band lies 0.94 eV higher. Among the states within 0.1 eV of the edge, that vertical distance falls to about 0.79 eV.", "Holes, whose edge lies at a point near k = (0.31, 0, −0.25): 6.13 mₑ at 2° from [10−1], 49.5 at 16° from [101] and 99 along b, with a harmonic mean of 15.5. Within the layers the mass runs from 10.8 mₑ along a to 99 along b, with a harmonic mean of 19.4, or 17.7 with the heavier counted as 50. Their density-of-states mass, with all bands and valleys, is 15.0 mₑ. At the edge's own wavevector, the next band lies 0.16 eV lower. Among the states within 0.1 eV of the edge, that vertical distance falls to about 0.01 eV."]}, "run_times": {"this_property": ["r²SCAN+rVV10 single point with band energies, 5 runs (10 atoms, 30 k-points): from 7 s (bands at 64 k-points) to 49 s (bands at 292 k-points) on 16 vCPUs (Intel Xeon), summing to 1.9 min.", "r²SCAN+rVV10 single point with band energies (10 atoms, 30 k-points, bands at 2 k-points): 13 s on 4 vCPUs (Intel Xeon).", "BoltzTraP2, band interpolation and Boltzmann transport (10 atoms, 3 bands, 581 irreducible k-points): 6 s on 4 vCPUs (AMD EPYC).", "Together these used 31 vCPU-minutes."]}}